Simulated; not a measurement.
{"formula": "SrCaSn", "space_group": "Pnma", "property": "refractive index and optical absorption", "method": {"name": "r²SCAN by independent particles, moved to HSE06's gap, without excitons, local fields, phonons or spin–orbit coupling", "program": "dft", "known_error": "In our tests on 54 crystals with direct gaps over 1.2 eV, it missed the refractive index measured below the gap by 3% on average, while Abbe numbers were about a quarter too high, and absorption near the edge was often only half the measured."}, "values": {"refractive_index_at_long_wavelengths": 3.66, "electronic_permittivity": 13.4, "refractive_index_at_589_nm": 3.96, "refractive_index_at_589_nm_by_polarisation": {"along a": 4.2, "along b": 3.38, "along c": 4.26}, "birefringence_at_long_wavelengths": 0.023, "birefringence_at_589_nm": 0.871, "abbe_number": null, "onset_of_direct_absorption_at_1_per_μm_eV": 0.91, "onset_above_band_gap_eV": 0.24, "onset_of_direct_absorption_at_10_per_μm_eV": 1.55, "direct_absorption_at_589_nm_per_μm": 65, "efficiency_of_an_ideal_solar_cell_0.5_μm_thick_by_direct_absorption_percent": 18.6}, "structure": {"cell": {"a": 8.455, "b": 5.17, "c": 9.609}, "sites": [["Sr", "4c", 0.0211, 0.25, 0.1821], ["Ca", "4c", 0.1488, 0.25, 0.5714], ["Sn", "4c", 0.2652, 0.25, 0.8916]], "relaxed_in": "r²SCAN", "starting_structure": "a measured one from the Crystallography Open Database"}, "ground_state": {"method": "r²SCAN", "program": "dft", "energy_above_hull_meV_per_atom": 0, "magnetic_order": "none"}, "notes_on_the_results": {"notes": ["Every transition is moved up by 0.07 eV, which makes the least direct gap 0.67 eV, as in HSE06. That is also its band gap.", "The transition across r²SCAN's least direct gap, at Γ, is forbidden or nearly so: its Kane energy 2|p|²/m is under 0.01 eV. The first transition at that point whose mean Kane energy is 1 eV or more lies 0.22 eV higher.", "Some polarisation reaches 1 per μm at 0.88 eV, and at 1.45 eV all of them do, a spread of 0.56 eV. By axis, it is first reached at 1.31 eV along a, 0.88 eV along b and 1.45 eV along c.", "Up to 8 eV, the mean ε₂, smoothed, has a peak of 25 at 2.0 eV.", "Light of 589 nm lies above the direct gap, so the index there is the real part of a complex one, which we haven't tested and which can change fast with the wavelength. The mean index doesn't rise from 656 nm to 486, where it is 5.00 and 2.74, so it has no Abbe number.", "Sunlight (AM1.5G) offers 61.1 mA/cm² above the band gap of 0.67 eV, of which a film 500 nm thick on a mirror, with no reflection at its front, absorbs 51.6. With only the radiative loss of a perfect absorber with that gap, a film's efficiency would be 18.6%.", "The onsets share the error of HSE06's gap. In our tests on 27 semiconductors to which it gave under 1 eV, HSE06 missed the measured gap by 0.2 eV on average.", "The remaining notes are on the crystal's structure and ground state.", "At its size, the gap in r²SCAN is typically 20 to 40% too narrow, by our tests, and can be under half the real one."]}, "run_times": {"this_property": ["HSE06 single point with band energies (12 atoms, 54 k-points, bands at 4 k-points): 27 s on 32 vCPUs (AMD EPYC).", "r²SCAN single point with independent-particle optics, 2 runs (12 atoms, 90 k-points): 31 s (1 k-point for the optics, 61 empty bands) and 9.6 min (112 empty bands) on 4 vCPUs (AMD EPYC).", "Together these used 55 vCPU-minutes."]}}